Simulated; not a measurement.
{"formula": "Ca2MnInO5", "space_group": "P2_1", "property": "altermagnetism and spin splitting", "method": {"name": "r²SCAN+U (U = 1.7 eV on Mn)", "program": "dft", "known_error": "Its classing of a given order agreed with a second analysis for all 137 antiferromagnets in our tests, so it is as sure as the calculated order and structure."}, "notes": ["These values belong to the calculated collinear order, which may well not be the real one, and another order would have others.", "The remaining notes are on the crystal's structure and ground state.", "In our tests on oxides, the gap in r²SCAN with a U missed measured ones by 0.5 eV on average, and was about as often too wide as too narrow.", "r²SCAN+U can choose the wrong magnetic order, or give one to a crystal that really has none."], "values": {"is_altermagnet": false, "largest_spin_moment_within_a_sphere_μB": 3.22, "best_other_order_less_best_altermagnet_meV_per_magnetic_atom": -37}, "structure": {"cell": {"a": 3.274, "b": 10.751, "c": 6.612, "beta": 103.91}, "sites": [["Ca", "2a", 0.0482, 0, 0.1735], ["Ca", "2a", 0.1577, 0.6221, 0.2963], ["Mn", "2a", 0.4354, 0.7708, 0.9412], ["In", "2a", 0.2451, 0.3524, 0.4401], ["O", "2a", 0.0695, 0.3754, 0.1117], ["O", "2a", 0.2495, 0.9903, 0.5314], ["O", "2a", 0.2901, 0.7238, 0.6418], ["O", "2a", 0.4261, 0.3167, 0.7672], ["O", "2a", 0.4506, 0.1033, 0.9795]], "relaxed_in": "r²SCAN+U (U = 1.7 eV on Mn)", "starting_structure": "a calculated one from the Alexandria database"}, "ground_state": {"method": "r²SCAN+U", "program": "dft", "energy_above_hull_meV_per_atom": 81, "magnetic_order": "antiferromagnetic"}, "notes_on_the_results": {"notes": ["In the calculated order, spins are opposed in all of the Mn–Mn pairs at 3.27 Å. The real crystal's pattern can be another.", "It isn't an altermagnet, since a translation takes one spin's atoms to the other's, which makes the two spins' bands the same at every k-point. Of the orders that were searched, the best altermagnet lies 37 meV per Mn higher. That compares the best order of each sort on the structure and k-points of the search's rougher runs, and so leaves out what each gains by relaxing.", "The remaining notes are on the crystal's structure and ground state.", "The crystal's relaxation began in space group Cmc2_1 with 18 atoms in the primitive cell, and didn't keep that symmetry."]}}